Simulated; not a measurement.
{"property": "core-level binding energies and their shifts (XPS)", "surface": "bare cubic TaN(100), distorted", "species": "MeOH (methanol), adsorbed whole. Its O is bonded to 1 Ta of the surface.", "series": ["Core levels after adsorption of water and the alcohols, ROH, on bare cubic TaN(100), distorted, changing the group R", "Core levels after adsorption of MeOH on the bare (100) faces of cubic nitrides and carbides, changing the compound"], "slab": "The slab was cut from the bulk crystal, with 3 atomic layers. The lowest is held at the bulk's places. The best arrangements from annealing with the learned potential PET-MAD-S were at most 0.01 eV lower in DFT. Here its cell has 48 Ta, 48 N, C, O and 4 H in all, on 1.54 nm², which makes 0.65 of the added species per nm². Real cubic TaN has vacancies. This perfect, thin slab distorts, which lifts one top N in four and lowers the energy by about 0.17 eV for each top Ta. That pattern is this cell's, not a measured one, and an adsorbate can change it. The clean face is metastable, as a rearranged form of a slab of 64 atoms lies about 0.9 eV lower in r²SCAN+rVV10.", "definition": "A binding energy is the energy that takes one electron out of that atom's core shell, with the other electrons relaxed and the nuclei held, as in the main line of an X-ray photoelectron spectrum (XPS). It counts from the Fermi level. For a shift from a gas, the clean face's work function is added. A shift is this line less the other, so that a positive one is a higher binding energy. Its initial-state part is the change in the depth of the shell's Kohn–Sham level without a hole, and its final-state part is the rest, which is negative where the hole is better screened. Satellites, multiplets and vibrations are left out.", "method": "Plane-wave PAW DFT in VASP 6.6.1, in r²SCAN, RPBE and PBEsol, all on that one structure, with a cutoff of 450 eV, real-space projectors, Gaussian smearing of 0.15 eV, a Γ-centred 3×3 mesh, and the Coulomb kernel cut off across the vacuum. The PAW files are Ta_pv, N_GW, C, O and H. Each energy is the difference of two self-consistent total energies, with and without the hole (ΔSCF). The hole is spherical and has no spin, and the rest of the core is frozen. The runs have no spin. The electron goes to the Fermi level. Our own classical correction, for a charge and its mirror image with the calculated dipole, takes out the repulsion of the hole's periodic images. Charges are Bader's, from critic2, and count the hole's own. They're only a rough guide to a shift, since a hole makes its atom's basin swell, and the border between two atoms of one element moves easily. So a species' gain of Bader electrons overstates what the hole draws from the slab, most of all where its atom is bonded to the surface. A bond here is a distance within about 0.4 Å of the sum of two covalent radii.", "scale": "The calculation gives only differences, so each functional is made to match one measured line of each element, which no shift depends on: O 1s at 539.9 eV in H2O gas (as given by Ozaki et al., 2016); C 1s at 290.84 eV in CH4 gas (as given by Wang and Chong, 2025); Ta 4f7/2 at 21.6 eV from the Fermi level in tantalum (as given by the X-Ray Data Booklet); N 1s at 405.52 eV in NH3 gas (as given by Jana and Herbert, 2023).", "known_errors": "Our lab check was on faces of metals, clean and with atoms or small molecules. r²SCAN missed 19 measured shifts of the substrate's own top atoms by 0.07 eV on average, or 20% of their mean size (RPBE by 0.06 eV and PBEsol by 0.06 eV), and by 0.1 at most, and had the right sign in 15 of the 15 of 0.2 eV or more. It missed 34 binding energies by 0.20 eV on average, or 0.05% (RPBE by 0.26 eV and PBEsol by 0.27 eV), and by 0.7 at most. In a change of those from one species or surface to another it missed by 0.29 eV, or 23% of the changes' mean size. That met our own marks. It had no case like this one, with such a species on this sort of substrate, so these values' errors may be larger. The scale of Ta is set in a metallic crystal, and carries over to other materials less well. On such scales r²SCAN's binding energies of gases were off from measurements by -0.1 to +0.1 eV for Sn, -1.2 to -0.3 eV for Ti, -1.1 to -0.3 eV for Cr, +0.3 to +0.4 eV for Fe and +0.2 to +0.9 eV for Co (at most 0.3%), and no other element was tested. A distance between such a line and another element's has that error too, and shifts between like compounds should be surer. On the molecules by which we chose the PAW files, r²SCAN's shifts differed on average from those of all-electron PySCF, whose whole core relaxes, by 0.03 eV for O (2%; 8 molecules; 0.05 eV in the final-state part alone), 0.05 eV for C (1%; 10 molecules; 0.03 eV in the final-state part alone), 0.19 eV for Ta (6%; 3 molecules; 0.07 eV in the final-state part alone) and 0.04 eV for N (1%; 8 molecules; 0.02 eV in the final-state part alone). In tests on Al, Cu or Ru, a line moved by 0.02 eV on average and 0.07 at most with the holes twice as far apart, at the same coverage (6 holes, in PBEsol); by 0.01 eV on average and 0.02 at most with a finer k-mesh (6 holes, in PBEsol); by 0.04 eV on average and 0.14 at most with a cutoff of 600 eV and exact projectors (6 holes, in r²SCAN). At the top of a tall species the holes' distance moved one by 0.11 eV. No thicker slab of a metal was tested. No shift of a surface species from a free molecule was checked against measurements, and such a one also has the error of the face's vacuum level. The lines are for this coverage, and include the field of the species in the other cells. In three PBEsol tests outside metals, a quarter of the coverage moved a line by 0.14 to 0.37 eV, or 14 to 27% of the species' change to the vacuum level. A line also depends on its structure: bonds 0.02 Å shorter moved one molecule's Hf 4f by 0.22 eV.", "substrate": {"about": "Its own lines are of a hole in a supercell of 128 atoms of the bulk crystal, at the slab's calculated lattice. The scales' crystals have lattices of their own, so even a pure metal's line can differ a little from the one that sets its scale.", "doubt": "Ta's levels in the clean slab's middle lie 0.8 eV higher than the bulk's, from the Fermi level in r²SCAN. So the slab is probably too thin, or too distorted, and its lines and shifts may be off by as much.", "binding_energy_eV": {"Ta 4f7/2": {"r²SCAN": 24.02, "RPBE": 23.92, "PBEsol": 23.89}, "N 1s": {"r²SCAN": 398.42, "RPBE": 398.45, "PBEsol": 398.64}}, "clean_face's_work_function_eV": {"r²SCAN": 3.28, "RPBE": 3.18, "PBEsol": 3.49}, "work_function_with_the_species_in_r²SCAN_eV": 2.85}, "lines": [{"line": "O 1s", "atom": "O1", "which_is": "O in MeOH, bonded to H and C, and to Ta of the surface", "atoms_like_it_with_itself": 1, "bond_lengths_ang": {"H": [0.98], "C": [1.44], "surface Ta": [2.23]}, "height_over_the_clean_face's_outermost_heavy_atom_ang": 1.6, "binding_energy_eV": {"r²SCAN": 534.62, "RPBE": 534.5, "PBEsol": 534.5}, "shifts": [{"from": "free MeOH's O bonded to H and C", "eV": {"r²SCAN": -1.2, "RPBE": -1.41, "PBEsol": -1.19}, "initial-state_part_in_r²SCAN_eV": 2.0, "final-state_part_in_r²SCAN_eV": -3.2}], "in_r²SCAN": {"bader_charge_without_and_with_the_hole_e": [-1.22, -0.81], "species'_gain_of_bader_electrons_with_the_hole": 0.52, "correction_for_the_hole's_images_already_included_eV": -0.01}}, {"line": "C 1s", "atom": "C2", "which_is": "C in MeOH, bonded to 3 H and O", "atoms_like_it_with_itself": 1, "bond_lengths_ang": {"H": [1.09, 1.09, 1.09], "O": [1.44]}, "height_over_the_clean_face's_outermost_heavy_atom_ang": 2.4, "binding_energy_eV": {"r²SCAN": 287.78, "RPBE": 287.58, "PBEsol": 287.47}, "shifts": [{"from": "free MeOH's C bonded to 3 H and O", "eV": {"r²SCAN": -1.44, "RPBE": -1.67, "PBEsol": -1.52}, "initial-state_part_in_r²SCAN_eV": 1.14, "final-state_part_in_r²SCAN_eV": -2.58}], "in_r²SCAN": {"bader_charge_without_and_with_the_hole_e": [0.42, -0.69], "species'_gain_of_bader_electrons_with_the_hole": 0.51, "correction_for_the_hole's_images_already_included_eV": -0.02}}, {"line": "Ta 4f7/2", "atom": "Ta3", "which_is": "surface Ta bonded to 5 N, and to O of the species", "atoms_like_it_with_itself": 1, "bond_lengths_ang": {"N": [2.21, 2.24, 2.24, 2.26, 2.29], "species O": [2.23]}, "height_over_the_clean_face's_outermost_heavy_atom_ang": -0.6, "binding_energy_eV": {"r²SCAN": 23.93, "RPBE": 23.8, "PBEsol": 23.77}, "shifts": [{"from": "the substrate's own line", "eV": {"r²SCAN": -0.09, "RPBE": -0.12, "PBEsol": -0.12}, "initial-state_part_in_r²SCAN_eV": -0.22, "final-state_part_in_r²SCAN_eV": 0.13}], "in_r²SCAN": {"bader_charge_without_and_with_the_hole_e": [1.84, 1.34], "correction_for_the_hole's_images_already_included_eV": 0.0}}], "agreement_of_the_functionals": {"shifts_whose_sign_they_agree_on": 2, "shifts_whose_sign_they_disagree_on": 0, "other_shifts_within_0.1_eV_of_zero_in_one_or_more": 1, "their_mean_span": "0.16 eV, or 18% of the shifts' mean size"}, "clean_face's_top_atoms'_binding_energies_in_r²SCAN_eV": ["Ta bonded to 5 N, 0.7 Å deep: 23.85"], "structure": {"about": "In Å, with z along the outward normal. The atoms with lines are numbered, and the rest of the species and the slab's nearest atoms follow.", "cell_ang": [[12.409, 0.0, 0.0], [0.0, 12.409, 0.0], [0.0, 0.0, 19.0]], "atoms": ["O1 0.00 0.00 0.00", "C2 0.02 -1.16 0.85", "Ta3 0.11 0.00 -2.23", "H -0.08 -0.84 1.89", "H -0.83 -1.77 0.57", "H 0.95 -1.72 0.71", "H 0.75 0.60 0.19", "N 1.60 1.52 -1.51", "N 0.00 0.14 -4.43", "N 1.63 -1.62 -1.97", "N -1.57 1.51 -2.16", "N -1.50 -1.62 -2.14", "Ta 2.99 0.07 -2.25", "Ta 1.43 -1.60 -4.30", "Ta 0.16 2.94 -2.27", "Ta 1.66 1.49 -4.27", "Ta -1.30 -1.59 -4.33", "Ta -1.74 1.49 -4.34", "Ta 0.15 -3.26 -2.29", "Ta -3.20 -0.13 -2.29"]}, "run_times": ["the ground state of a slab in VASP, in PBEsol and then RPBE and then r²SCAN (102 atoms): 2,195 s on 16 vCPUs (AMD EPYC).", "a core hole of a slab in VASP, in PBEsol and then RPBE and then r²SCAN, 3 runs (102 atoms): 2,084 to 2,736 s each on 16 vCPUs (AMD EPYC, Intel Xeon)."]}